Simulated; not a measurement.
{"formula": "Ba3ZnP3", "space_group": "Cmce", "property": "electric field gradients and quadrupole couplings", "method": {"name": "r²SCAN+rVV10", "program": "dft", "known_error": "In our tests on 74 crystals, none a known magnet or with a U, 83 quadrupole couplings lay typically 10% from the measured ones, but small ones can be far off, and in four salts with nearly degenerate d orbitals Fe's Mössbauer splittings were mostly 1.6 to 3 times too large."}, "notes": ["The gradients are for atoms at rest. Vzz is the tensor's principal value of largest size. A coupling is the size of eQVzz/h, for the isotope's tabulated quadrupole moment Q (Stone, IAEA, INDC(NDS)-0833, 2021). A site's number counts its element's sites in the structure's order.", "The gradients are those of the magnetic state, whose order, uneven filling of the orbitals or slight distortion can give a site a gradient or an asymmetry that the structure's symmetry forbids. Where it makes a site's atoms differ, the largest is given. An NQR line leaves out the hyperfine field of that order, which would split it."], "caution": "The crystal's structure or ground state is in some doubt; see the notes after the results.", "values": {"sites": {"Ba1": {"Vzz_1e21_V_per_m2": 4.38, "asymmetry": 0.52, "isotope": "137Ba", "quadrupole_coupling_size_MHz": 25.0, "highest_NQR_line_MHz": 13.1}, "Ba2": {"Vzz_1e21_V_per_m2": 4.67, "asymmetry": 0.69, "isotope": "137Ba", "quadrupole_coupling_size_MHz": 26.6, "highest_NQR_line_MHz": 14.3}, "Zn": {"Vzz_1e21_V_per_m2": 0.44, "asymmetry": 0.06, "Vzz_axis": "at 44° to its shortest bond (to P)", "isotope": "67Zn", "quadrupole_coupling_size_MHz": 1.29, "highest_NQR_line_MHz": 0.388}, "P1": {"Vzz_1e21_V_per_m2": -2.53, "asymmetry": 0.14}, "P2": {"Vzz_1e21_V_per_m2": 3.48, "asymmetry": 0.45}}}, "structure": {"cell": {"a": 19.409, "b": 6.644, "c": 13.077}, "sites": [["Ba", "8f", 0, 0.1856, 0.1491], ["Ba", "16g", 0.1729, 0.1965, 0.8699], ["Zn", "8d", 0.4182, 0, 0], ["P", "8f", 0, 0.204, 0.4016], ["P", "16g", 0.1577, 0.1926, 0.6147]], "relaxed_in": "r²SCAN+rVV10", "starting_structure": "a calculated one from the Alexandria database"}, "ground_state": {"method": "r²SCAN+rVV10", "program": "dft", "energy_above_hull_meV_per_atom": 93, "magnetic_order": "ferromagnetic", "kind_of_order_is_decided_in_this_method": false}, "notes_on_the_results": {"notes": ["Among the atoms of Zn, Vzz lies along 2 different directions.", "At Ba1, Ba2, P1 and P2, a coarser mesh of k-points may change the gradient by up to a quarter, or by 0.04 × 10²¹ V/m² where it is small.", "The remaining notes are on the crystal's structure and ground state.", "The magnetic order is undecided, since the lowest states are too close to rank with confidence. DFT often gives a metal weak moments that the real one lacks, so this one's may not be real.", "The ground state's Fermi level lies about 0.3 eV below a gap of about 0.8 eV, with 4 holes between them for every 28 atoms."]}, "run_times": {"this_property": ["r²SCAN+rVV10 single point with electric field gradients, 2 runs (28 atoms, spin-polarised): 2.4 min (80 k-points) and 2.9 min (120 k-points) on 16 vCPUs (Intel Xeon)."]}}